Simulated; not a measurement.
{"formula": "PbFeO(BO3)", "space_group": "Pnma", "property": "band gap", "method": {"name": "HSE06, without phonons or spin–orbit coupling, but for the values that name the coupling", "program": "dft", "known_error": "In our tests on 44 magnetic insulators of 3d metals, HSE06 missed the measured gap, mostly an edge of absorption, by 0.7 eV on average, and was usually too wide."}, "notes": ["Excitations within a partly filled d shell can absorb light far below this gap.", "That is with the moments along c, and is only an estimate, since a magnet's band edges may be other states in the two methods.", "Coordinates of k are in the reciprocal axes of the conventional cell.", "The remaining notes are on the crystal's structure and ground state.", "r²SCAN+U can choose the wrong magnetic order, or give one to a crystal that really has none."], "structure": {"cell": {"a": 7.125, "b": 6.01, "c": 8.301}, "sites": [["Pb", "4c", 0.0704, 0.25, 0.3584], ["Fe", "4a", 0, 0, 0], ["B", "4c", 0.2801, 0.25, 0.7677], ["O", "4c", 0.1802, 0.25, 0.9098], ["O", "4c", 0.3981, 0.25, 0.382], ["O", "8d", 0.168, 0.5513, 0.1969]], "relaxed_in": "r²SCAN+U (U = 2.5 eV on Fe)", "starting_structure": "a measured one from the Crystallography Open Database"}, "values": {"band_gap_eV": 3.52, "gap_type": "direct", "valence_top_at": "Γ", "conduction_bottom_at": "Γ", "least_direct_gap_eV": 3.52, "band_gap_with_spin_orbit_eV": 3.49, "sizes_of_the_largest_moments_within_atomic_spheres_μB": {"Fe": 4.0}}, "ground_state": {"method": "r²SCAN+U", "program": "dft", "energy_above_hull_meV_per_atom": 0, "band_gap_eV": 2.63, "band_gap_with_spin_orbit_eV": 2.6, "magnetic_order": "antiferromagnetic"}, "notes_on_the_results": {"notes": ["The valence bands are as high at a point near k = (0.3, 0, 0), to within 0.01 eV.", "The conduction bands are as low at the zone-boundary point k = (0, 0.5, 0), to within 0.01 eV.", "The gap with spin–orbit coupling is HSE06's, less the 0.03 eV that the coupling takes from the gap in r²SCAN+U on this structure."]}, "run_times": {"this_property": ["HSE06 single point with band energies (28 atoms, 24 k-points, bands at 6 k-points, spin-polarised): 1.7 min on 16 vCPUs (AMD EPYC)."]}}